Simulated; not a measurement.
{"material": "P4₂/nmc ZrO₂(001) on Im-3m Mo(100)", "what": "A dielectric film's permittivity, and the inverse capacitance of its ideal interface, calculated in r²SCAN+rVV10", "check_against_measurements": "The interface capacitance from this method failed its check against measurements, so it is only an ideal, abrupt interface's and shouldn't be taken for a real device's. On six measured capacitors it did worse than guessing, being about 60 m²/F too low for two of amorphous Al₂O₃, for which sapphire stood in, and from 7 too low to 9 too high for the others. The permittivities were far better than guessing, but also missed the bars that were set beforehand: the static one through a few crystals with soft modes, and the electronic one narrowly.", "cell": {"method": "Both lattices are from r²SCAN+rVV10 in VASP, and the electrode is strained to fit the film. This is the pair's smallest fit, whose faces needn't be those that would grow. The learned potential PET-MAD, with D3's dispersion, relaxed 32 placings and chose the endings and how the two lie. r²SCAN+rVV10 in our DFT code then relaxed the stack to 0.01 eV/Å, within any symmetry that it nearly had, and with the electrode's last 3 Å held where that potential left it. The DFT runs have no spin. It wasn't searched for unstable modes, and nothing tests whether the two would react.", "film": {"bulk_lattice_lengths_A": [3.596, 3.596, 5.201], "atoms": 108, "thickness_between_outer_atoms_A": 23.0, "plane_at_the_interface_before_relaxing": "4 O"}, "electrode": {"bulk_lattice_lengths_A": [3.149, 3.149, 3.149], "atoms": 35, "thickness_between_outer_atoms_A": 9.1, "plane_at_the_interface_before_relaxing": "5 Mo", "strain_in_the_plane": "+2.1% and +2.1%"}, "shortest_distance_across": "2.02 Å, from the electrode's Mo to the film's O"}, "definitions": "The permittivity is along the film's normal. For a film of thickness t, 1/C per area is t/(ε ε₀) plus this one interface's inverse capacitance, and a capacitor's other interface adds its own. t counts from where the film would begin if all its atoms had the density of its middle, and each Å by which that plane is moved into the film adds 11.29/ε m²/F. A negative value only means that the film acts thinner than t. The added oxide thickness is the same quantity in Å of SiO₂. The electrode's imperfect screening is included. A small part of that, the Fermi level's rise within its bands, was worked out from its levels outside the program. Here t counts from 1.35 Å above the electrode's highest atom. Our DFT code's own output counts t from the input's dielectric_boundary, midway between the two sides, and lacks that small part, so it prints another value.", "with_relaxed_ions": {"method": "r²SCAN+rVV10, on 4×4 k-points with 0.15 eV of Gaussian smearing. A charged sheet over the film draws in 3×10¹² electrons per cm², and the values come from a straight line through the potential's change in the film. The ions relax in its field, at 0 K, with the film free along its normal and in shear but clamped in its plane. Constant forces cancel those that the first relaxation left.", "program": "Our DFT code (PAW, 500 eV)", "known_error": "The permittivity was a median of 4% from measurements at room temperature, on 39 crystals, but four of the five measured above 30 came out 18 to 110% too high. The inverse capacitance failed its check, and in trials on about 40 stacks a thicker film, a tighter relaxation or an electrode's finer k-mesh moved it by up to 0.8 m²/F, but for one that then fell into another structure.", "warnings": ["Some of these results are doubtful; see the notes after them."], "errors_from_the_lines_bend_and_any_leak_alone": {"permittivity": 0.4, "inverse_capacitance_m2_per_F": 0.2}, "static_permittivity": 17.5, "inverse_interface_capacitance_m2_per_F": -0.3, "added_oxide_thickness_A": -0.1, "notes_on_the_results": {"warnings": ["The gate stack's results may be inaccurate because the permittivity varies by 2.1% near the middle of the film. Use a thicker film of one material."]}}, "with_frozen_ions": {"method": "r²SCAN+rVV10, on 4×4 k-points with 0.15 eV of Gaussian smearing. A charged sheet over the film draws in 3×10¹² electrons per cm², and the values come from a straight line through the potential's change in the film. The ions are frozen.", "program": "Our DFT code (PAW, 500 eV)", "known_error": "The permittivity was 5% too high on average, against 36 measured crystals. This inverse capacitance wasn't compared with measurements. A k-mesh twice as fine moved it by up to 0.3 m²/F on ten electrodes. VASP repeated it within 0.5 on five of the six stacks that had a value in both codes.", "errors_from_the_lines_bend_and_any_leak_alone": {"permittivity": 0.02, "inverse_capacitance_m2_per_F": 0.1}, "electronic_permittivity": 4.69, "inverse_interface_capacitance_m2_per_F": -1.6, "added_oxide_thickness_A": -0.6}, "bulk_crystal": {"method": "The dielectric response of the film's bulk crystal in r²SCAN+rVV10, along the film's normal, at 0 K and in a fixed cell", "program": "our DFT code", "known_error": "Against measurements, the electronic value was 5% too high on average (41 crystals). The static one was a median of 5% off (43), but up to 60% too high where a mode is soft, and over three times too high in rutile.", "warnings": ["Some of these results are doubtful; see the notes after them."], "pressure_at_this_lattice_GPa": -0.3, "static_permittivity": 18.1, "electronic_permittivity": 4.73, "notes_on_the_results": {"warnings": ["The static dielectric tensor may be off by 0.1% because a polar mode is soft. Rerun with .accuracy('high') and without any SCF tolerance, then compare the two tensors."]}}, "structure": {"about": "As relaxed above. The first 108 atoms are the film's.", "cell_in_the_plane_A": [[7.192, 0.0], [0.0, 7.192]], "symbols": "O Zr O O Zr O O Zr O O Zr O O Zr O O Zr O O Zr O O Zr O O Zr O O Zr O O Zr O O Zr O O Zr O O Zr O O Zr O O Zr O O Zr O O Zr O O Zr O O Zr O O Zr O O Zr O O Zr O O Zr O O Zr O O Zr O O Zr O O Zr O O Zr O O Zr O O Zr O O Zr O O Zr O O Zr O O Zr O O Zr O Mo Mo Mo Mo Mo Mo Mo Mo Mo Mo Mo Mo Mo Mo Mo Mo Mo Mo Mo Mo Mo Mo Mo Mo Mo Mo Mo Mo Mo Mo Mo Mo Mo Mo Mo", "positions_A": "1.76 -0.10 39.64; 1.76 1.66 38.71; 7.15 1.97 37.80; 1.76 0.21 36.99; 7.16 -0.06 36.04; 7.15 1.76 35.05; 1.76 -0.06 34.43; 1.76 1.73 33.42; -0.04 1.74 32.40; 1.76 -0.06 31.84; -0.04 -0.06 30.82; -0.04 1.74 29.78; 1.75 -0.06 29.24; 1.75 1.74 28.21; -0.04 1.74 27.17; 1.76 -0.06 26.63; -0.04 -0.06 25.61; -0.03 1.74 24.55; 1.76 -0.06 24.02; 1.72 1.74 22.99; 7.12 1.82 21.92; 1.68 0.04 21.36; 7.12 0.03 20.26; 6.79 1.89 19.28; 1.35 0.11 18.61; 1.08 1.88 17.57; 6.43 1.29 16.65; 1.76 3.49 39.64; 1.76 5.25 38.71; 7.15 5.57 37.80; 1.76 3.81 36.99; 7.16 3.54 36.04; 7.15 5.35 35.05; 1.76 3.53 34.44; 1.76 5.33 33.42; -0.04 5.33 32.40; 1.76 3.54 31.84; -0.04 3.54 30.82; -0.04 5.34 29.78; 1.76 3.54 29.24; 1.76 5.34 28.21; -0.04 5.34 27.17; 1.75 3.54 26.64; -0.04 3.54 25.60; -0.04 5.34 24.56; 1.75 3.54 24.04; 1.74 5.33 23.01; -0.02 5.32 21.94; 1.76 3.54 21.45; -0.01 3.59 20.44; 7.05 5.32 19.29; 1.62 3.49 18.74; 1.81 5.38 17.89; 0.18 5.80 16.64; 5.35 0.41 39.65; 5.35 2.24 38.73; 3.55 1.97 37.80; 5.35 0.04 37.00; 3.55 -0.06 36.04; 3.56 1.76 35.05; 5.35 -0.05 34.43; 5.35 1.75 33.43; 3.55 1.74 32.41; 5.35 -0.06 31.84; 3.56 -0.06 30.82; 3.55 1.74 29.79; 5.35 -0.06 29.24; 5.35 1.74 28.21; 3.55 1.74 27.20; 5.35 -0.06 26.64; 3.56 -0.06 25.61; 3.56 1.75 24.61; 5.36 -0.05 24.04; 5.36 1.73 23.01; 3.56 1.72 22.05; 5.39 -0.05 21.44; 3.58 7.17 20.50; 3.54 1.75 19.55; 5.18 7.07 18.76; 4.82 1.79 17.88; 3.02 1.59 16.97; 5.35 4.00 39.65; 5.35 5.83 38.73; 3.55 5.57 37.80; 5.35 3.64 37.00; 3.55 3.54 36.04; 3.56 5.35 35.05; 5.35 3.55 34.43; 5.35 5.35 33.43; 3.55 5.33 32.41; 5.35 3.53 31.84; 3.55 3.54 30.82; 3.55 5.34 29.79; 5.35 3.54 29.24; 5.35 5.34 28.21; 3.55 5.34 27.19; 5.36 3.54 26.63; 3.55 3.54 25.61; 3.56 5.33 24.60; 5.37 3.54 24.01; 5.38 5.34 22.99; 3.55 5.41 22.03; 5.32 3.62 21.36; 3.53 3.62 20.38; 3.09 5.45 19.56; 4.89 3.71 18.62; 5.53 5.36 17.62; 3.61 5.65 16.97; 6.92 7.15 6.00; 6.20 4.99 7.30; 6.92 7.15 8.94; 6.19 4.98 10.45; 6.92 7.15 12.00; 6.09 5.01 13.53; 6.90 7.14 15.09; 1.17 4.27 6.00; 0.44 2.11 7.30; 1.16 4.27 8.94; 0.45 2.11 10.45; 1.18 4.28 12.04; 0.55 2.08 13.53; 0.70 4.41 15.14; 4.04 5.71 6.00; 3.32 3.55 7.30; 4.04 5.71 8.94; 3.32 3.55 10.47; 4.03 5.72 11.97; 3.32 3.55 13.59; 3.96 5.69 14.98; 5.48 2.83 6.00; 4.76 0.67 7.30; 5.48 2.83 8.94; 4.77 0.68 10.46; 5.47 2.82 12.04; 4.74 0.64 13.58; 5.94 2.68 15.12; 2.61 1.39 6.00; 1.88 6.43 7.30; 2.60 1.39 8.94; 1.87 6.42 10.45; 2.61 1.38 11.97; 1.90 6.46 13.59; 2.69 1.44 14.98"}, "run_times": ["structure search with the learned potential PET-MAD and D3 (143 atoms): 273 s on 16 vCPUs (AMD EPYC).", "r²SCAN+rVV10 relaxation of the stack in our DFT code (143 atoms): 842 s on 32 vCPUs (AMD EPYC).", "r²SCAN+rVV10 gating of the stack with frozen ions in our DFT code (143 atoms): 621 s on 32 vCPUs (AMD EPYC).", "r²SCAN+rVV10 gating of the stack with relaxed ions in our DFT code (143 atoms): 1,896 s on 60 vCPUs (AMD EPYC).", "r²SCAN+rVV10 dielectric response of the bulk crystal in our DFT code (6 atoms): 16 s on 16 vCPUs (AMD EPYC)."]}